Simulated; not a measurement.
{"formula": "NaPH2", "space_group": "C2/c", "property": "band gap", "method": {"name": "HSE06, without phonons or spin–orbit coupling, but for the values that name the coupling", "program": "dft", "known_error": "In our tests on 150 semiconductors to which it gave 1 to 4 eV, HSE06 missed the measured gap by 0.3 eV on average, and was up to about 1 eV too narrow in ionic ones."}, "notes": ["HSE06's band edges were sought on its k-mesh, at points where the ground state's bands lie at or near their edges, and where its own levels pointed to a narrower gap. So a place that symmetry doesn't fix is usually taken from those bands, and is only rough.", "Coordinates of k are in the reciprocal axes of the conventional cell."], "values": {"band_gap_eV": 3.09, "gap_type": "indirect", "valence_top_at": "near k = (0.35, 0.01, 0.31)", "conduction_bottom_at": "near k = (0.09, 0, 0.12)", "least_direct_gap_eV": 3.22, "least_direct_gap_at": "near k = (0.09, 0, 0.12)", "band_gap_with_spin_orbit_eV": 3.09}, "structure": {"cell": {"a": 6.234, "b": 6.564, "c": 6.062, "beta": 104.61}, "sites": [["Na", "4e", 0, 0.2114, 0.25], ["P", "4e", 0, 0.7494, 0.25], ["H", "8f", 0.1415, 0.4006, 0.8823]], "relaxed_in": "r²SCAN", "starting_structure": "a calculated one from the Alexandria database"}, "ground_state": {"method": "r²SCAN", "program": "dft", "energy_above_hull_meV_per_atom": 0, "band_gap_eV": 2.65, "magnetic_order": "none"}, "notes_on_the_results": {"notes": ["Spin–orbit coupling doesn't change the gap in r²SCAN on this structure, and so is taken not to change HSE06's."]}, "run_times": {"this_property": ["HSE06 single point with band energies (8 atoms, 75 k-points, bands at 8 k-points): 7 s on 16 vCPUs (AMD EPYC).", "r²SCAN+SOC single point with band energies (8 atoms, 75 k-points, with a search for the band edges over many further k-points): 9 s on 16 vCPUs (AMD EPYC).", "Together these used 4.3 vCPU-minutes.", "Of these, the runs added for a study of the band edges with spin–orbit coupling (methods run: r²SCAN+SOC) used 2.4 vCPU-minutes.", "A calculation may also rest on runs that weren't added for it."]}}